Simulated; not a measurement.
{"formula": "Cs2NaErCl6", "space_group": "Fm-3m", "property": "doping limits", "method": {"name": "r²SCAN+rVV10 supercells of the charged native defects, at one k-point, corrected for their size, and set against HSE06's band edges", "program": "VASP 6.6.1, with our DFT code for the band edges and the permittivity, and pydefect 0.10.1 for the correction", "known_error": "Where two crystals' limits differed by 0.75 eV or more, the one with the lower value had reached the higher measured carrier density in 26 of 26 p-type pairs, mostly against three oxides, and 36 of 47 n-type ones, and in wide gaps the limits can be too hopeful by 0.7 eV or more."}, "notes": ["A limit is the Fermi level at which the first of these native defects costs nothing, and says nothing of whether a dopant dissolves or is shallow. The growth may be as rich in Cl as the element is at 0 K, and isn't limited by the hot gas.", "The remaining notes are on the crystal's structure and ground state.", "Er is calculated as trivalent, with its 4f electrons held in the core, so their moment and levels are left out. Its PAW file is pslibrary's, regenerated with an added f projector that was set by agreement with VASP.", "The gap in r²SCAN+rVV10 is usually too narrow, but the 4f levels that are left out, above all Pr's and Tb's, can really lie inside a wide gap, and make the real one narrower still."], "caution": "Some of these results are doubtful; see the notes after them.", "structure": {"cell": {"a": 10.59}, "sites": [["Cs", "8c", 0.25, 0.25, 0.25], ["Na", "4a", 0, 0, 0], ["Er", "4b", 0.5, 0.5, 0.5], ["Cl", "24e", 0.2555, 0, 0]], "relaxed_in": "r²SCAN+rVV10", "starting_structure": "a calculated one from the Materials Project"}, "values": {"host_band_gap_eV": 6.71, "p_type_limit_above_valence_band_eV": 0.46, "n_type_limit_below_conduction_band_eV": 0.76, "growth_for_these_limits": "the best for each doping", "are_only_lower_bounds": true}, "ground_state": {"method": "r²SCAN+rVV10", "program": "our DFT code", "energy_above_hull_meV_per_atom": 0, "magnetic_order_without_4f_moments": "none"}, "notes_on_the_results": {"notes": ["The limits are from vacancies of Cs, Na, Er and Cl; the vacancy of a whole ErCl₆ ion; interstitial Cs, Na, Er and Cl; the antisites Cl on Cs, Cl on Na, Cl on Er, Cs on Cl, Na on Cl, Er on Cl, Er on Cs, Er on Na, Cs on Er and Na on Er. Net charges are in brackets, with any spin. With its electrons paired, each is taken at its usual charges, or, if it has none, at growing charges of both signs, up to one that is too great for it, and beyond 4 only as far as its ions' full charges lead. Unpaired electrons are tried where one of those states has a level for them. A listed state needn't be the defect's stable one anywhere in the gap, and at a high charge may include carriers that the host traps beside it. No molecular ion was calculated as an interstitial. The supercell has 50 atoms, and its images lie 10.6 Å apart. There, at one mean-value k-point, away from Γ, VASP relaxed 86 defect structures with PBEsol, and then, with r²SCAN+rVV10, each defect's best at each charge that it held. A relaxation stops, often at its first step in the second functional, once it is predicted to gain under 4 meV more in the first or 8 meV in the second, and that gain is counted. One that runs out of steps may have up to 50 meV left. The size correction (after Kumagai and Oba) uses a static permittivity of 7.1.", "Aligned by the mean electrostatic potential, HSE06's valence-band top lies 0.56 eV below r²SCAN+rVV10's, and its conduction-band bottom 0.31 eV above r²SCAN+rVV10's, whose gap is 5.85 eV with the supercell's settings. The 4f electrons of Er are held in the core, so any band edge, level or trapping that they would bring is left out. The chemical potentials are bounded by the crystal's competing phases, calculated in our DFT code with r²SCAN+rVV10 at 0 K. Any lower form of its own formula is ignored.", "p-type limit: 0.46 eV, counted from the valence-band top into the gap. With the Fermi level there, Er on Na (2+) costs nothing. This is in the growth that favours p-type doping most, with chemical potentials, counted from the elements at 0 K, of −4.36 eV for Cs, −3.97 eV for Na, −10.86 eV for Er and −0.32 eV for Cl, in equilibrium with solid NaCl from the Materials Project, solid CsCl from the Materials Project and solid CsCl₃ (structure by analogy). The limit depends on how stable solid CsCl₃ really is, for which only a predicted structure was used.", "In that growth, with the Fermi level at the valence-band top, the formation energies, in the order in which the donors would pin it, are −0.91 eV for Er on Na (2+), −0.99 eV for the ErCl₆ vacancy (3+), −0.28 eV for interstitial Na (+), −0.25 eV for the Cl vacancy (+), −0.15 eV for interstitial Cl (+), −0.08 eV for Na on Cl (2+), 0.06 eV for Cs on Cl (2+), 0.72 eV for Cl on Na (4+), 0.74 eV for Cl on Na (3+, spin 1/2), 0.84 eV for Cl on Na (2+), 1.27 eV for interstitial Er (3+), 1.21 eV for Cl on Er (2+), 0.75 eV for interstitial Cs (+), 1.28 eV for Cl on Er (+, spin 1/2), 4.13 eV for Er on Cl (3+, spin 1/2), 5.02 eV for interstitial Er (2+, spin 1/2), 8.11 eV for Er on Cl (2+), 4.08 eV for Er on Na (+, spin 1/2), 4.39 eV for Na on Cl (+, spin 1/2), 5.08 eV for Cs on Cl (+, spin 1/2) and 13.16 eV for Er on Cl (+, spin 1/2). For Er on Cl (4+) and Er on Cs (2+) there is only a rough estimate from PBEsol, by which each would pin the Fermi level later. Er on Na (2+) has 6 Cl at 2.60 to 2.62 Å, where Na had 6 Cl at 2.71 Å.", "n-type limit: 0.76 eV, counted from the conduction-band bottom into the gap. With the Fermi level there, the Na vacancy (−) costs nothing. This is in the growth that favours n-type doping most, with chemical potentials, counted from the elements at 0 K, of −0.74 eV for Cs, −0.35 eV for Na, 0.00 eV for Er and −3.94 eV for Cl, in equilibrium with elemental Er, solid NaCl from the Materials Project and solid CsCl from the Materials Project.", "In that growth, with the Fermi level at the conduction-band bottom, the formation energies, in the order in which the acceptors would pin it, are −0.76 eV for the Na vacancy (−), −1.35 eV for Na on Er (2−), −0.26 eV for the Cs vacancy (−), −0.15 eV for the Er vacancy (3−), 0.07 eV for Cl on Cs (2−), 0.28 eV for interstitial Cl (−), 0.36 eV for the Cl vacancy (−), 0.78 eV for Cs on Er (2−), 4.13 eV for the Er vacancy (2−, spin 1/2), 5.20 eV for Er on Cl (2−), 7.16 eV for Cl on Er (2−), 3.67 eV for Na on Er (−, spin 1/2), 4.38 eV for Cl on Cs (−, spin 1/2) and 11.78 eV for Cl on Er (−, spin 1/2). For Cl on Na (2−), Cl on Er (4−), Cl on Er (3−), Cs on Er (−), Er on Cl (4−) and Er on Cl (−) there is only a rough estimate from PBEsol, by which each would pin the Fermi level later. Around the Na vacancy (−), its 6 nearest Cl (at first 2.71 Å away) move by under 0.05 Å on average.", "HSE06 often falls short in a gap this wide. DD-RSH-CAM, a hybrid whose exact exchange follows the crystal's screening in r²SCAN, puts the band edges 8.9 eV apart, by our DFT code and without spin–orbit coupling. With its edges in place of HSE06's, the same defects would give a p-type limit of 1.84 eV and an n-type limit of 1.54 eV. That can't be trusted across so large a difference, but the limits from HSE06 are probably too hopeful.", "Cl on Cs (2+), Cl on Cs (+), Cl on Na (+), Cl on Er (4+), Cl on Er (3+), Cs on Cl (4+), Cs on Cl (3+), Na on Cl (4+) and Na on Cl (3+) are left out, since each doesn't hold that charge here, and takes electrons from the valence band or from distant atoms. Cl on Cs (4−), Cl on Cs (3−), Cl on Na (4−), Cs on Cl (2−), Na on Cl (2−), Na on Cl (−) and Er on Cl (3−) are left out, since each doesn't hold that charge here, and gives electrons to the conduction band or to distant atoms. Whether a defect holds a charge was tested only in PBEsol or r²SCAN, so a state that is left out might be held with the Fermi level between r²SCAN's band edge and HSE06's. The p-type limit lies beyond r²SCAN's own band edge, so such a state could pin the Fermi level sooner.", "A self-trapped hole in the perfect crystal, which isn't counted here, costs nothing with the Fermi level 0.93 eV above the valence-band top, so by this method it pins the Fermi level there first."]}, "run_times": {"this_property": ["Our DFT code, r²SCAN single point, 2 runs (10 atoms): 7 s (3×3×3 k-mesh) and 7 s (5×5×5 k-mesh) on 4 vCPUs (AMD EPYC).", "Our DFT code, r²SCAN single point with band energies, 3 runs (10 atoms): from 7 s (3×3×3 k-mesh, bands at 2 k-points) to 10 s (3×3×3 k-mesh, bands at 20 k-points) on 4 vCPUs (AMD EPYC), summing to 26 s.", "Our DFT code, HSE06 single point (10 atoms, 16 k-points): 16 s on 16 vCPUs (AMD EPYC).", "Our DFT code, r²SCAN DFPT Γ-point phonons, permittivity and Born charges with their ground state (10 atoms, 3×3×3 k-mesh, 4×4×4 k-mesh for the field's response in a reduced basis, 10×10×10 k-mesh for the sum of the electric susceptibility): 4.0 min on 4 vCPUs (AMD EPYC).", "pydefect, finite-size charge corrections, 121 runs: 2 to 4 s each on 4 vCPUs, summing to 4.9 min.", "Our DFT code, r²SCAN DFPT permittivity and Born charges with their ground state (10 atoms, 3×3×3 k-mesh, 4×4×4 k-mesh for the field's response in a reduced basis, 10×10×10 k-mesh for the sum of the electric susceptibility): 3.6 min on 4 vCPUs (AMD EPYC).", "Our DFT code, RPA@r²SCAN dielectric matrix at one q-point with its ground state (10 atoms, 4 k-points, 1,239 empty bands, 150 eV screening cutoff): 28 s on 16 vCPUs (AMD EPYC).", "Our DFT code, DD-RSH-CAM single point (10 atoms, 16 k-points): 19 s on 16 vCPUs (AMD EPYC).", "Its runs, timed or not, include those on the perfect crystal, and any on an element, but not those behind its hull of competing phases."]}}